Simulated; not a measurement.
{"formula": "ZrTaN", "space_group": "P4/nmm", "property": "plasma frequency and Fermi velocity", "method": {"name": "r²SCAN", "program": "The DFT code and BoltzTraP2 26.3.1", "known_error": "In our tests on 28 metals, its plasma frequencies missed the measured ones by 13% in the median and were mostly too high, most of all in the magnets Fe and FeSn, at 1.7 and 2.6 times the measured."}, "notes": ["BoltzTraP2 interpolated the bands from 1440 irreducible k-points. The sums over the Fermi surface are at 300 K, without spin–orbit coupling. The plasma frequency is Drude's, unscreened. All electrons are taken to have one mean free path λ, which isn't calculated. Correlations that make electrons heavier are left out."], "values": {"plasma_frequency_eV": 5.34, "rms_fermi_velocity_1e5_m_per_s": 6.13, "resistivity_times_mean_free_path_1e-16_ohm_m2": 11.7, "lowest_plasma_frequency_eV": 4.57, "highest_plasma_frequency_eV": 5.69, "resistivity_times_mean_free_path_along_best_axis_1e-16_ohm_m2": 10.5, "resistivity_times_mean_free_path_along_worst_axis_1e-16_ohm_m2": 15.0}, "structure": {"origin_choice": 2, "cell": {"a": 3.34, "c": 7.779}, "sites": [["Zr", "2c", 0.25, 0.25, 0.1442], ["Ta", "2c", 0.25, 0.25, 0.5878], ["N", "2c", 0.25, 0.25, 0.859]], "relaxed_in": "r²SCAN", "starting_structure": "a calculated one from the Alexandria database"}, "ground_state": {"method": "r²SCAN", "program": "dft", "energy_above_hull_meV_per_atom": 33, "magnetic_order": "none"}, "notes_on_the_results": {"notes": ["The plasma frequency is 5.69 eV in the ab plane and 4.57 along c, with a root mean square of 5.34. On their own k-mesh, these sums have 0.42 states per eV and atom at the Fermi level.", "The resistivity times λ is 10.5 × 10⁻¹⁶ Ω m² in the ab plane and 15.0 along c, with a harmonic mean of 11.7."]}, "run_times": {"this_property": ["r²SCAN single point with band energies, 5 runs (6 atoms, 486 k-points): from 10 s (bands at 92 k-points) to 18 s (bands at 320 k-points) on 4 vCPUs (AMD EPYC), summing to 72 s.", "r²SCAN single point with band energies, 2 runs (6 atoms, 486 k-points): 9 s (bands at 1,440 k-points) and 10 s (bands at 544 k-points) on 16 vCPUs (AMD EPYC).", "BoltzTraP2, band interpolation and Boltzmann transport, 4 runs (6 atoms): from 7 s (4 bands, 92 irreducible k-points) to 23 s (5 bands, 1,440 irreducible k-points) on 4 vCPUs, summing to 54 s.", "Together these used 13 vCPU-minutes."]}}